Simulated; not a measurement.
{"formula": "ZrPt2Cu", "space_group": "Pmmn", "property": "plasma frequency and Fermi velocity", "method": {"name": "r²SCAN", "program": "The DFT code and BoltzTraP2 26.3.1", "known_error": "In our tests on 28 metals, its plasma frequencies missed the measured ones by 13% in the median and were mostly too high, most of all in the magnets Fe and FeSn, at 1.7 and 2.6 times the measured."}, "notes": ["BoltzTraP2 interpolated the bands from 275 irreducible k-points. The sums over the Fermi surface are at 300 K, without spin–orbit coupling. The plasma frequency is Drude's, unscreened. All electrons are taken to have one mean free path λ, which isn't calculated. Correlations that make electrons heavier are left out."], "values": {"plasma_frequency_eV": 4.96, "rms_fermi_velocity_1e5_m_per_s": 6.56, "resistivity_times_mean_free_path_1e-16_ohm_m2": 14.1, "lowest_plasma_frequency_eV": 3.48, "highest_plasma_frequency_eV": 5.8, "resistivity_times_mean_free_path_along_best_axis_1e-16_ohm_m2": 10.8, "resistivity_times_mean_free_path_along_worst_axis_1e-16_ohm_m2": 26.3}, "structure": {"origin_choice": 2, "cell": {"a": 4.59, "b": 5.587, "c": 4.903}, "sites": [["Zr", "2a", 0.25, 0.25, 0.1586], ["Pt", "4e", 0.25, 0.001, 0.677], ["Cu", "2b", 0.25, 0.75, 0.1926]], "relaxed_in": "r²SCAN", "starting_structure": "a calculated one from the Alexandria database"}, "ground_state": {"method": "r²SCAN", "program": "dft", "energy_above_hull_meV_per_atom": 0, "magnetic_order": "none"}, "notes_on_the_results": {"notes": ["The plasma frequency is 5.80 eV along a, 5.28 along b and 3.48 along c, with a root mean square of 4.96. On their own k-mesh, these sums have 0.34 states per eV and atom at the Fermi level.", "The resistivity times λ is 10.8 × 10⁻¹⁶ Ω m² along a, 12.1 along b and 26.3 along c, with a harmonic mean of 14.1."]}, "run_times": {"this_property": ["r²SCAN single point with band energies (8 atoms, 360 k-points, bands at 108 k-points): 27 s on 4 vCPUs (AMD EPYC).", "r²SCAN single point with band energies, 2 runs (8 atoms, 360 k-points): 10 s (bands at 275 k-points) and 13 s (bands at 320 k-points) on 16 vCPUs (AMD EPYC).", "BoltzTraP2, band interpolation and Boltzmann transport, 2 runs (8 atoms): 8 s (5 bands, 108 irreducible k-points) and 9 s (6 bands, 275 irreducible k-points) on 4 vCPUs (AMD EPYC).", "Together these used 9.1 vCPU-minutes."]}}